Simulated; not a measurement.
{"formula": "La4SbTeSe2", "space_group": "Imma", "property": "relaxed structure and formation energy", "method": {"name": "r²SCAN+rVV10", "program": "dft"}, "notes": ["A learned potential took the relaxation's first steps, and DFT finished it. No distortion of lower symmetry was looked for, except any that an order of spins or orbitals brings, so the crystal may be unstable against one.", "The values with spin–orbit coupling rest on a further run, with no atom moved. All the others leave it out.", "The hull is built from a list of measured and predicted phases of these elements, in the same method. Most of those were relaxed by a learned potential and then loosely by DFT, which in a few left the potential's cell as it was.", "The states at the Fermi level are averaged over about 0.1 eV.", "A label such as La1 counts that element's sites, in the structure's order.", "Our list of phases has no other structure of this formula, so none was compared."], "values": {"formation_energy_eV_per_atom": -1.983, "energy_above_hull_meV_per_atom": 16, "cohesive_energy_eV_per_atom": 5.44, "band_gap_eV": 0.0, "states_at_fermi_level_per_eV_per_atom": 0.5, "unenhanced_sommerfeld_coefficient_mJ_per_K2_per_mol_of_atoms": 1.18, "density_g_per_cm3": 6.43, "volume_Å3_per_atom": 31.11, "magnetic_order": "none", "formation_energy_with_spin_orbit_eV_per_atom": -1.982, "band_gap_with_spin_orbit_eV": 0.0, "states_at_fermi_level_with_spin_orbit_per_eV_per_atom": 0.5, "dimensions_of_bonding": 3, "is_polar": false, "nearest_neighbours_Å": {"La–Se": 3.05, "La–Sb": 3.2, "La–Te": 3.25}, "neighbours": {"La1": "3 Se (2 at 3.05 and 1 at 3.09 Å), 1 Sb at 3.21 Å and 2 Te at 3.25 Å", "La2": "3 Se (1 at 3.05 and 2 at 3.09 Å), 2 Sb at 3.20 Å and 1 Te at 3.25 Å [LaSe₃Te, with angles of 89, 92, 93 and 177°]", "Sb": "6 La (4 at 3.20 and 2 at 3.21 Å) [octahedron, angles 86 to 94°]", "Te": "6 La at 3.25 Å", "Se1": "6 La at 3.09 Å", "Se2": "6 La at 3.05 Å"}, "lowest_mixture_of_other_formulas": [{"formula": "LaSe", "space_group": "Fm-3m", "share_of_atoms": 0.5, "formation_energy_eV_per_atom": -2.274, "structure_is_from": "the Materials Project"}, {"formula": "La2SbTe", "space_group": "R-3m", "share_of_atoms": 0.5, "formation_energy_eV_per_atom": -1.725, "structure_is_by_analogy": true}], "energy_above_that_mixture_meV_per_atom": 16}, "structure": {"cell": {"a": 8.862, "b": 8.925, "c": 12.584}, "sites": [["La", "8h", 0, 0.0159, 0.7455], ["La", "8i", 0.241, 0.25, 0.5078], ["Sb", "4a", 0, 0, 0], ["Te", "4c", 0.25, 0.25, 0.25], ["Se", "4b", 0, 0, 0.5], ["Se", "4d", 0.25, 0.25, 0.75]], "relaxed_in": "r²SCAN+rVV10", "before_relaxation": {"source": "a calculated one from the Alexandria database", "space_group": "Imma", "cell": {"a": 8.881, "b": 8.961, "c": 12.611}, "sites": [["La", "8h", 0, 0.0162, 0.7453], ["La", "8i", 0.2406, 0.25, 0.5078], ["Sb", "4a", 0, 0, 0], ["Te", "4c", 0.25, 0.25, 0.25], ["Se", "4b", 0, 0, 0.5], ["Se", "4d", 0.25, 0.25, 0.75]]}}, "notes_on_the_results": {"notes": ["Through its 2 Te and 3 Se, La1 shares edges with 8 La, and corners with 9 La (La–Se/Te–La 92 to 180°). Through its 1 Te and 3 Se, La2 shares edges with 5 La, and corners with 10 La (La–Se/Te–La 92 to 180°). That count leaves out Sb.", "The formation energy is relative to double hcp La, rhombohedral Sb, trigonal Te and trigonal Se.", "No lower state came from starting with parallel or opposed spins."], "on_the_method": {"known_error": "On compounds with a large volume per atom in our tests, it missed measured formation enthalpies by 0.06 eV per atom and volumes by 1.7% on average. Its competing phases and elements may have used any of our builds. Put on one zero, their energies agreed within 0.13 meV per atom in nine of ten, but about one magnetic run in fifty ended in another state."}}, "run_times": {"relaxation_and_ground_state": ["The learned potential PET-MAD, first guess at the structure, which DFT may not use (16 atoms): 14 s on 4 vCPUs (Intel Xeon).", "r²SCAN+rVV10 single point, 2 runs (16 atoms): 15 s (72 k-points, light settings) and 20 s (3×3×3 k-mesh, spin-polarised) on 4 vCPUs (AMD EPYC).", "r²SCAN+rVV10 single point, 9 runs: from 13 s to 34 s (both of those: 16 atoms, 72 k-points, spin-polarised, light settings) on 16 vCPUs, summing to 3.0 min.", "r²SCAN+rVV10 relaxation, 2 runs (16 atoms): 22 s (72 k-points, 5 steps) and 32 s (192 k-points, 4 steps) on 16 vCPUs (Intel Xeon).", "r²SCAN+rVV10 single point with band energies (16 atoms, 5×5×5 k-mesh, bands at 98 k-points): 45 s on 16 vCPUs (Intel Xeon).", "r²SCAN+rVV10 single point with density of states (16 atoms, 48 k-points, 384-point k-mesh for the density of states): 35 s on 16 vCPUs (Intel Xeon).", "r²SCAN+rVV10+SOC single point with density of states (16 atoms, 48 k-points, 384-point k-mesh for the density of states): 99 s on 16 vCPUs (Intel Xeon).", "Together these used 1.9 vCPU-hours."]}}